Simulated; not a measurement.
{"formula": "YCu2Al5", "space_group": "Immm", "property": "electric field gradients and quadrupole couplings", "method": {"name": "r²SCAN", "program": "dft", "known_error": "In our tests on 74 crystals, 83 quadrupole couplings of various elements lay typically 10% from the measured ones, and within 25% four times in five, though small ones can be far off."}, "notes": ["The gradients are for atoms at rest. Vzz is the tensor's principal value of largest size. A coupling is the size of eQVzz/h, for the isotope's tabulated quadrupole moment Q (Stone, IAEA, INDC(NDS)-0833, 2021). A site's number counts its element's sites in the structure's order."], "caution": "Some of these results are doubtful; see the notes after them.", "values": {"sites": {"Y": {"Vzz_1e21_V_per_m2": 6.31, "asymmetry": 0.2}, "Cu": {"Vzz_1e21_V_per_m2": -0.56, "asymmetry": 0.99, "isotope": "63Cu", "quadrupole_coupling_size_MHz": 2.97, "highest_NQR_line_MHz": 1.71}, "Al1": {"Vzz_1e21_V_per_m2": -2.18, "asymmetry": 0.03, "isotope": "27Al", "quadrupole_coupling_size_MHz": 7.71, "highest_NQR_line_MHz": 2.31}, "Al2": {"Vzz_1e21_V_per_m2": -1.61, "asymmetry": 0.41, "isotope": "27Al", "quadrupole_coupling_size_MHz": 5.7, "highest_NQR_line_MHz": 1.66}}}, "structure": {"cell": {"a": 3.927, "b": 7.174, "c": 9.477}, "sites": [["Y", "2a", 0, 0, 0], ["Cu", "4j", 0.5, 0, 0.2464], ["Al", "2d", 0.5, 0, 0.5], ["Al", "8l", 0, 0.1878, 0.348]], "relaxed_in": "r²SCAN", "starting_structure": "a calculated one from the Alexandria database"}, "ground_state": {"method": "r²SCAN", "program": "dft", "energy_above_hull_meV_per_atom": 12, "magnetic_order": "none"}, "notes_on_the_results": {"notes": ["By Löwdin's projections, Cu's d orbitals hold 9.69 electrons, and dxy + dx²−y² − (dxz + dyz)/2 − dz² is −0.01, with z along the axis of Vzz. These counts move charge from anions to cations, so they compare only between sites with like neighbours, and to about 0.03 electron. A positive imbalance makes Vzz more positive, but uneven p orbitals, which aren't counted, often outweigh it.", "At Y, Al1 and Al2, a coarser mesh of k-points may change the gradient by up to a quarter, or by 0.04 × 10²¹ V/m² where it is small.", "Where the asymmetry is near 1, Vzz's sign and axis say little."]}, "run_times": {"this_property": ["r²SCAN single point with electric field gradients, 2 runs (8 atoms): 11 s (1,536 k-points) and 21 s (3,600 k-points) on 16 vCPUs (AMD EPYC).", "r²SCAN single point (8 atoms, 720 k-points): 22 s on 4 vCPUs (AMD EPYC).", "Together these used 10 vCPU-minutes."]}}